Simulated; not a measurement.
{"formula": "Sc3AlO", "space_group": "Cmmm", "property": "Bader charges", "method": {"name": "r²SCAN, with Bader's analysis of the density", "program": "our DFT code", "known_error": "In our tests on over 100 crystals, our DFT code's and VASP's mean charges of an element differed by 0.01 e in the median, and by about 0.3 e at most, in perchlorates, where our DFT code's match a calculation with all the electrons."}, "notes": ["Sites are numbered by element in the order of the structure's list, and are given only where an element's atoms differ by 0.05 e or more.", "A Bader charge is not an oxidation state: in a salt it's usually smaller, and in an alloy it also counts how the atoms share the space.", "Our own script averages the atoms' charges, and gives any maximum of the density on a bond between two like atoms of a non-metal or metalloid to those atoms.", "Electrons between the atoms, as in an electride, count as an atom's unless the density has a maximum there."], "values": {"mean_charges_e": {"Sc": 1.22, "Al": -2.06, "O": -1.59}, "charges_of_unlike_sites_e": {"Sc1": 1.32, "Sc2": 1.31, "Sc3": 1.03}, "mean_basin_volumes_Å3": {"Sc": 13.3, "Al": 33.2, "O": 11.8}}, "structure": {"cell": {"a": 6.167, "b": 12.864, "c": 4.278}, "sites": [["Sc", "4e", 0.25, 0.25, 0], ["Sc", "4g", 0.2481, 0, 0], ["Sc", "4j", 0, 0.1306, 0.5], ["Al", "4j", 0, 0.3725, 0.5], ["O", "4i", 0, 0.1276, 0]], "relaxed_in": "r²SCAN", "starting_structure": "a calculated one from the Alexandria database"}, "ground_state": {"method": "r²SCAN", "program": "our DFT code", "energy_above_hull_meV_per_atom": 45, "magnetic_order": "none"}, "notes_on_the_results": {"notes": ["The remaining notes are on the crystal's structure and ground state.", "The crystal lies 45 meV per atom above another structure of this formula, one from OQMD in space group Pm-3m."]}, "run_times": {"this_property": ["Our DFT code, r²SCAN single point with Bader charges (10 atoms, 540 k-points, spin-polarised): 41 s on 16 vCPUs (AMD EPYC)."]}}